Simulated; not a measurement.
{"material": "amorphous Ga₆₅Zn₃₅ oxide", "nominal_atomic_percent": {"Ga": 27.96, "O": 56.99, "Zn": 15.05}, "how_its_cells_were_made": "The learned potential PET-MAD-S 1.6 cooled 6 melts of about 100 atoms (starting temperature 2700 to 3100 K) at 60 to 68 K/ps, with its pressure corrected to DFT's, to 45% of their starting temperature, and then to 300 K in a few ps. VASP, in r²SCAN+rVV10 without spin, then relaxed each glass's atoms and volume at 0 K. Springs kept the hot anions from pairing. So fast a quench leaves more disorder than a real glass has, and the composition may really crystallise or unmix.", "cell": "Number 5 of 6. One cell's values scatter about the glass's.", "atoms_in_the_cell": {"Ga": 28, "O": 57, "Zn": 15}, "structure": {"method": "A learned potential's quench, last relaxed in r²SCAN+rVV10 by our DFT code.", "cubic_cell_side_angstrom": 10.815, "positions_angstrom": {"Ga": [[3.28, 4.6, 4.77], [1.03, 7.7, 5.77], [0.98, 2.07, 6.81], [8.62, 1.53, 7.81], [0.1, 4.95, 5.22], [2.48, 9.24, 3.44], [2.84, 0.4, 1.1], [0.09, 8.86, 0.6], [2.21, 6.51, 10.27], [4.07, 3.33, 7.86], [2.86, 8.95, 8.37], [4.83, 5.14, 10.65], [8.91, 9.43, 2.84], [6.92, 7.3, 9.38], [7.68, 3.55, 5.57], [6.45, 6.31, 6.68], [9.9, 3.16, 10.11], [9.69, 6.29, 10.41], [4.7, 8.64, 0.09], [6.2, 5.32, 3.8], [9.48, 7.37, 7.37], [9.88, 3.5, 3.13], [7.6, 4.22, 1.2], [3.25, 6.29, 7.0], [0.01, 1.02, 1.37], [1.68, 1.62, 3.86], [2.39, 2.94, 10.45], [10.71, 10.19, 8.52]], "O": [[3.14, 5.5, 0.66], [6.85, 0.86, 0.33], [4.01, 4.6, 6.54], [0.2, 5.04, 3.29], [7.27, 4.72, 6.94], [9.33, 3.95, 4.82], [8.61, 3.07, 8.81], [10.49, 8.93, 7.11], [0.03, 1.91, 3.03], [8.15, 7.2, 10.73], [7.98, 10.8, 8.51], [2.5, 8.11, 6.79], [4.87, 7.18, 6.96], [6.04, 3.8, 0.34], [0.53, 7.0, 0.16], [1.78, 2.04, 1.12], [9.22, 4.63, 0.26], [2.65, 0.28, 3.05], [3.64, 1.33, 10.39], [9.9, 9.41, 9.98], [4.35, 5.51, 3.61], [0.82, 3.73, 9.79], [10.01, 8.15, 2.08], [5.23, 7.05, 0.93], [5.96, 5.72, 9.24], [6.04, 8.86, 9.67], [3.17, 8.09, 9.96], [7.96, 1.82, 6.15], [10.31, 6.63, 5.86], [1.13, 10.3, 1.04], [8.86, 9.81, 4.65], [4.16, 8.94, 4.11], [4.22, 9.91, 1.28], [6.32, 3.65, 4.42], [1.02, 0.87, 5.44], [10.01, 1.45, 10.61], [4.28, 10.03, 7.8], [1.99, 5.95, 5.42], [10.01, 6.14, 8.63], [6.85, 6.66, 4.92], [2.3, 3.16, 4.5], [2.17, 6.04, 8.5], [7.66, 7.48, 7.65], [0.97, 8.96, 4.48], [8.47, 2.93, 2.13], [6.39, 9.7, 6.07], [6.36, 0.66, 3.48], [7.14, 8.79, 2.79], [0.47, 3.83, 6.67], [2.17, 7.78, 2.33], [7.28, 5.59, 2.34], [9.18, 0.01, 1.74], [1.7, 10.27, 8.81], [5.62, 2.48, 8.35], [3.7, 3.96, 9.59], [2.6, 2.21, 7.7], [10.45, 1.07, 7.74]], "Zn": [[7.11, 7.33, 1.58], [7.25, 8.51, 4.81], [10.55, 10.27, 5.4], [3.71, 6.65, 2.22], [7.47, 1.23, 2.1], [4.55, 8.97, 5.99], [6.89, 3.98, 8.69], [0.66, 4.88, 8.22], [8.44, 0.04, 10.46], [6.32, 9.99, 8.03], [5.6, 1.9, 10.27], [5.36, 9.99, 2.94], [0.53, 6.77, 2.57], [7.17, 0.42, 5.14], [3.29, 0.68, 8.58]]}}, "density": {"method": "The volume that VASP's r²SCAN+rVV10 gave after the learned potential's quench.", "known_error": "It was 4% from the measured density (root mean square) in 45 oxide glasses and dense films.", "g_per_cm3": 5.05}, "thermal_conductivity": {"method": "Calculated by the harmonic theory of Allen and Feldman, in r²SCAN+rVV10 without spin, by our plane-wave PAW DFT code. That relaxed the cell's atoms again at its volume, to 0.003 eV/Å, and found its force constants by perturbation theory, at 500 eV and Γ. They were interpolated to 4×4×4 wavevectors, with the long-ranged forces of the Born charges. A mode's diffusivity sums its couplings to the others by the heat flux, and we gave that sum's delta function a Gaussian's standard deviation of 1 meV, which is four spacings of the lower half of the modes. The modes have Bose–Einstein statistics, and the structure is frozen at every temperature. Anharmonicity, the long free paths of sound waves, any electrons' heat and a film's interfaces are left out.", "known_error": "It usually reads low, and it failed its check on films. For about 55 bulk oxide glasses at room temperature, it gave a median 0.8 of the measured value, and 0.65 to 1.1 for eight in ten. About a quarter of those were measured as diffusivities, which we multiplied by our own heat capacities. For 19 oxide and nitride films the median was 0.8 too, but that range was 0.5 to 1.6, and it predicted the changes between one laboratory's films no better than assuming none. In–Zn and In–Ga–Zn oxides read 0.45 to 0.75, and no oxide of Hf or Zr could be checked. Other temperatures are nearly unchecked, and the cold values can be much lower still, as Si₃N₄'s was at 100 K.", "at_300_k_w_per_m_k": 0.783, "along_x_y_and_z_at_300_k_w_per_m_k": [0.797, 0.801, 0.75], "by_temperature_w_per_m_k": {"100 K": 0.472, "150 K": 0.603, "200 K": 0.687, "250 K": 0.743, "300 K": 0.783, "400 K": 0.833, "500 K": 0.86, "600 K": 0.877}}, "dielectric_response": {"method": "Perturbation theory in r²SCAN+rVV10 by our DFT code, on a shifted 2×2×2 mesh, with the ions' part from the harmonic modes at Γ. One soft mode can dominate that part in a cell.", "known_error": "These weren't themselves checked against measurements. In 356 oxide cells both constants were a median 2% above those of a method in VASP, whose static constant erred by about 25% against measured oxides. That one was 1.6 to 1.8 times too high for five of nine films with much La or Zr, and only 0.4 to 0.6 of the four highest measured constants, those of Nb₂O₅, SrTa₂O₆, LaLuO₃ and a bismuth borate.", "electronic_dielectric_constant": 3.57, "static_dielectric_constant": 10.6, "mean_born_charges_e": {"Ga": 2.84, "O": -1.94, "Zn": 2.09}}, "run_times": ["r²SCAN+rVV10 relaxation, perturbation theory with a field and Allen–Feldman sums in our DFT code (100 atoms): 752 s on 16 vCPUs (AMD EPYC)."]}